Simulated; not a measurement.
{"formula": "Ca3Fe2Hf2SiO12", "space_group": "I4_1/acd", "property": "relaxed structure and formation energy", "method": {"name": "r²SCAN+U (U = 2.5 eV on Fe)", "program": "dft", "known_error": "On oxides and halides with a U in our tests, it missed measured formation enthalpies by 0.03 eV per atom and volumes by 1% on average. Its competing phases and elements may have used any of our builds. Put on one zero, their energies agreed within 0.13 meV per atom in nine of ten, but about one magnetic run in fifty ended in another state."}, "notes": ["A learned potential took the relaxation's first steps, and DFT finished it. No distortion of lower symmetry was looked for, except any that an order of spins or orbitals brings, so the crystal may be unstable against one.", "The values with spin–orbit coupling rest on a further run, with no atom moved and the spins started along c. All the others leave it out.", "The hull is built from a list of measured and predicted phases of these elements, in the same method. Most of those were relaxed by a learned potential and then loosely by DFT, which in a few left the potential's cell as it was.", "The energies of the metals with a U, and of O₂, F₂ and Cl₂, each have a shift that is fitted to measured formation enthalpies.", "A label such as Ca1 counts that element's sites, in the structure's order.", "Our list of phases has no other structure of this formula, so none was compared.", "The relaxed crystal is itself among the listed phases, one from the Materials Project.", "In our tests on oxides, the gap in r²SCAN with a U missed measured ones by 0.5 eV on average, and was about as often too wide as too narrow.", "r²SCAN+U can choose the wrong magnetic order, or give one to a crystal that really has none."], "structure": {"origin_choice": 2, "cell": {"a": 12.67, "c": 12.439}, "sites": [["Ca", "8b", 0, 0.25, 0.125], ["Ca", "16e", 0.1244, 0, 0.25], ["Fe", "16e", 0.3742, 0, 0.25], ["Hf", "16c", 0, 0, 0], ["Si", "8a", 0, 0.25, 0.375], ["O", "32g", 0.0279, 0.0584, 0.6523], ["O", "32g", 0.0423, 0.1563, 0.9553], ["O", "32g", 0.1514, 0.0256, 0.4479]], "relaxed_in": "r²SCAN+U (U = 2.5 eV on Fe)", "before_relaxation": {"source": "a calculated one from the Materials Project", "space_group": "I4_1/acd", "origin_choice": 2, "cell": {"a": 12.769, "c": 12.563}, "sites": [["Ca", "8b", 0, 0.25, 0.125], ["Ca", "16e", 0.1243, 0, 0.25], ["Fe", "16e", 0.3743, 0, 0.25], ["Hf", "16c", 0, 0, 0], ["Si", "8a", 0, 0.25, 0.375], ["O", "32g", 0.0278, 0.058, 0.6515], ["O", "32g", 0.0423, 0.156, 0.9553], ["O", "32g", 0.1509, 0.0255, 0.4482]]}}, "values": {"formation_energy_eV_per_atom": -3.154, "energy_above_hull_meV_per_atom": 0, "band_gap_eV": 3.27, "gap_is_direct": true, "least_direct_gap_eV": 3.27, "density_g_per_cm3": 5.38, "volume_Å3_per_atom": 12.48, "magnetic_order": "antiferromagnetic", "kind_of_order_is_decided_in_this_method": true, "net_moment_μB_per_formula_unit": 0.0, "formation_energy_with_spin_orbit_eV_per_atom": -3.153, "band_gap_with_spin_orbit_eV": 3.27, "dimensions_of_bonding": 3, "is_polar": false, "nearest_neighbours_Å": {"Si–O": 1.64, "Fe–O": 1.88, "Hf–O": 2.05, "Ca–O": 2.38}, "neighbours": {"Ca1 and Ca2": "8 O at 2.38 to 2.72 Å", "Fe": "4 O (2 at 1.88 and 2 at 1.89 Å) [FeO₄ tetrahedron, angles 97 to 118°]", "Hf": "6 O (2 at 2.05, 2 at 2.06 and 2 at 2.13 Å) [HfO₆ octahedron, angles 86 to 94°]", "Si": "4 O at 1.64 Å [SiO₄ tetrahedron, angles 105 to 112°]", "O1 and O3": "1 Fe at 1.88 to 1.89 Å, 1 Hf at 2.05 to 2.06 Å (Fe–O–Hf 124 to 128°) and 2 Ca at 2.38 to 2.51 Å", "O2": "1 Si at 1.64 Å, 1 Hf at 2.13 Å (Si–O–Hf 139°) and 2 Ca at 2.48 and 2.72 Å"}, "shortest_distances_of_other_pairs_Å": {"Ca–Si": 3.11, "Ca–Fe": 3.16, "Ca–Hf": 3.49, "Fe–Hf": 3.49, "Hf–Si": 3.53, "Fe–Fe": 3.82, "Ca–Ca": 3.84, "Fe–Si": 3.87}, "lowest_mixture_of_other_formulas": [{"formula": "CaHfO3", "space_group": "Pnma", "share_of_atoms": 0.5, "formation_energy_eV_per_atom": -3.742, "structure_is_from": "the Materials Project"}, {"formula": "Ca3Fe2Si3O12", "space_group": "Ia-3d", "share_of_atoms": 0.333, "formation_energy_eV_per_atom": -2.969, "structure_is_from": "the Materials Project"}, {"formula": "Fe2O3", "space_group": "R-3c", "share_of_atoms": 0.167, "formation_energy_eV_per_atom": -1.703, "structure_is_from": "the Materials Project"}], "energy_above_that_mixture_meV_per_atom": -9}, "notes_on_the_results": {"notes": ["Through its 8 O, Ca1 shares edges with 4 Ca, 4 Hf and 2 Si, and corners with 4 Fe. Through its 8 O, Ca2 shares edges with 4 Ca, 2 Fe and 4 Hf, and corners with 2 Fe and 2 Si. Through its 4 O, Fe shares edges with 2 Ca, and corners with 4 Ca and 4 Hf. Through its 6 O, Hf shares edges with 6 Ca, and corners with 4 Fe and 2 Si. Through its 4 O, Si shares edges with 2 Ca, and corners with 4 Ca and 4 Hf.", "The formation energy is relative to fcc Ca, Fe's fitted energy, hcp Hf, diamond Si and O₂'s fitted energy.", "Occupations of the d shells' natural orbitals, out of 1 for each spin, with U = 2.5 eV on Fe: Fe, majority 1.00, 0.99 × 4 and minority 0.23, 0.21, 0.18, 0.13, 0.11.", "The band gap is direct, at Γ. The valence bands are as high at the zone-boundary point k = (0.5, 0, 0.5), to within 0.01 eV. Here k is in the reciprocal axes of the conventional cell."]}, "run_times": {"relaxation_and_ground_state": ["The learned potential PET-OMat, first guess at the structure, which DFT may not use (80 atoms): 13 s on 4 vCPUs (AMD EPYC).", "r²SCAN+U single point, 28 runs: from 40 s to 6.8 min (both of those: 80 atoms, 2×2×2 k-mesh, spin-polarised, light settings) on 4 vCPUs, summing to 59 min.", "r²SCAN+U single point, 4 runs (spin-polarised): from 19 s (80 atoms, 2×2×2 k-mesh, light settings) to 3.1 min (80 atoms, 45 k-points) on 16 vCPUs (AMD EPYC), summing to 5.3 min.", "r²SCAN+U relaxation (80 atoms, 16 k-points, spin-polarised, 5 steps): 88 s on 16 vCPUs (Intel Xeon).", "r²SCAN+U single point with band energies (80 atoms, 45 k-points, bands at 14 k-points, spin-polarised): 8 s on one H100 GPU.", "r²SCAN+U single point with band energies (80 atoms, 45 k-points, bands at 10 k-points, spin-polarised): 67 s on 16 vCPUs (AMD EPYC 9R45).", "r²SCAN+U single point with band energies (80 atoms, 2×2×2 k-mesh, bands at 6 k-points, spin-polarised): 62 s on 4 vCPUs (AMD EPYC 9R45).", "r²SCAN+U+SOC single point with band energies (80 atoms, 2×2×2 k-mesh, bands at 6 k-points): 9 s on one H100 GPU.", "Together these used 6.1 vCPU-hours and 18 s of an H100."]}}